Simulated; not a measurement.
{"formula": "Cd2Si2AsP3", "space_group": "C2", "property": "self-trapping of a carrier as a small polaron", "of": {"carrier": "hole"}, "method": {"name": "r²SCAN supercell at one k-point, searched from several distortions in PBEsol, with the carrier's self-interaction avoided by taking its energy from an orbital of the distorted, neutral cell and its forces from a run with a twentieth of it", "program": "VASP 6.6.1, with our DFT code for the permittivities", "known_error": "In 34 cases in oxides and halides, of which only three were free holes, it agreed with measurement on whether a carrier traps itself."}, "notes": ["A starting distortion around a single atom was calculated for P and As, and for no other element. The valence-band top is mixed with Cd's 4d levels, which r²SCAN puts too high. That favours a free hole, so a hole that would trap itself may have been missed.", "Only a few of the crystal's bonds and sites were distorted, so a trap elsewhere isn't ruled out.", "The remaining notes are on the crystal's structure and ground state.", "The gap in r²SCAN is typically 20 to 30% too narrow, by our tests."], "structure": {"cell": {"a": 12.007, "b": 5.73, "c": 5.77, "beta": 118.15}, "sites": [["Cd", "4c", 0.1289, 0, 0.8713], ["Si", "4c", 0.1271, 0.4871, 0.3822], ["As", "2a", 0, 0.7016, 0], ["P", "2b", 0, 0.2861, 0.5], ["P", "4c", 0.2497, 0.2394, 0.2969]], "relaxed_in": "r²SCAN", "starting_structure": "a calculated one from the Open Quantum Materials Database"}, "values": {"trapping_energy_eV": 0.0}, "ground_state": {"method": "r²SCAN", "program": "our DFT code", "energy_above_hull_meV_per_atom": 3, "magnetic_order": "none"}, "notes_on_the_results": {"notes": ["The supercell has 48 atoms, and its images lie 10.5 Å apart. In that cell, at one mean-value k-point, away from Γ, VASP relaxed three starting distortions with PBEsol, in which none bound the hole, and then the likeliest of them with r²SCAN. In r²SCAN, at that k-point, the undistorted cell's highest filled orbital is 55% on P, 22% on Cd and 20% on As, counting only what lies within spheres about the atoms.", "No self-trapped hole was found. From the likeliest starting structure it spread too far to count as localised in both functionals, even when the forces that it exerts on the atoms were artificially increased. So the trapping energy is given as 0. A large polaron, wider than the cell, isn't ruled out."]}, "run_times": {"this_property": ["Our DFT code, r²SCAN single point (8 atoms, 60 k-points): 8 s on 4 vCPUs (AMD EPYC).", "Our DFT code, r²SCAN DFPT Γ-point phonons, permittivity and Born charges with their ground state (8 atoms, 96 k-points, further k-points of its own for the field's response): 45 s on 16 vCPUs (AMD EPYC)."]}}